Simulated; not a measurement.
{"formula": "La6NiRhIr2", "space_group": "R3", "property": "Bader charges", "method": {"name": "r²SCAN, with Bader's analysis of the density", "program": "our DFT code", "known_error": "In our tests on over 100 crystals, our DFT code's and VASP's mean charges of an element differed by 0.01 e in the median, and by about 0.3 e at most, in perchlorates, where our DFT code's match a calculation with all the electrons."}, "notes": ["A Bader charge is not an oxidation state: in a salt it's usually smaller, and in an alloy it also counts how the atoms share the space.", "Our own script averages the atoms' charges, and gives any maximum of the density on a bond between two like atoms of a non-metal or metalloid to those atoms.", "Electrons between the atoms, as in an electride, count as an atom's unless the density has a maximum there.", "The values leave out spin–orbit coupling."], "values": {"mean_charges_e": {"La": 1.15, "Ni": -1.35, "Rh": -1.66, "Ir": -1.96}, "mean_basin_volumes_Å3": {"La": 28.2, "Ni": 26.5, "Rh": 31.0, "Ir": 33.9}}, "structure": {"cell": {"a": 7.188, "c": 19.744}, "sites": [["La", "9b", 0.0016, 0.3368, 0], ["La", "9b", 0.004, 0.6686, 0.8342], ["Ni", "3a", 0, 0, 0.4258], ["Rh", "3a", 0, 0, 0.9204], ["Ir", "3a", 0, 0, 0.0802], ["Ir", "3a", 0, 0, 0.5809]], "relaxed_in": "r²SCAN", "starting_structure": "a calculated one from the Alexandria database"}, "ground_state": {"method": "r²SCAN", "program": "our DFT code", "energy_above_hull_meV_per_atom": 44, "magnetic_order": "none"}, "run_times": {"this_property": ["Our DFT code, r²SCAN single point with Bader charges (10 atoms, 7×7×7 k-mesh): 22 s on 16 vCPUs (AMD EPYC)."]}}